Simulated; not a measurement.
{"subject": "3C-SiC with Al on 3.7% of the C sites (1.8×10²¹ cm⁻³)", "series": ["Dopants on 3.7% of the C sites of 3C-SiC (1.8×10²¹ cm⁻³)", "Al on C in 3C-SiC"], "host": {"name": "3C-SiC", "space_group": "F-43m", "conventional_vectors_ang": {"a": [4.357, 0.0, 0.0], "b": [0.0, 0.0, 4.357], "c": [0.0, -4.357, 0.0]}, "about": "Its lattice was relaxed beforehand in our DFT code, with r²SCAN.", "conduction_edge_at": "X", "valence_edge_at": "Γ"}, "cell": {"about": "One neutral dopant in a periodic cell with the undoped lattice, so the dopants form an ordered array, all of them substitutional, with no pairs, clusters or compensating defects. It doesn't show whether so much can be dissolved, or how much of it would be active in a real sample. In particular, one neutral dopant can't form a negative DX centre by taking another's electron.", "formula": "Si27C26Al", "nearest_dopants_apart_ang": 9.2, "vectors_ang": [[0.0, 6.535, 6.535], [6.535, 0.0, 6.535], [6.535, 6.535, 0.0]]}, "structure": {"method": "r²SCAN in VASP 6.6.1 (our patched build), on a k-mesh of 3×3×3, through Γ, with our own optimiser. PBEsol first relaxed 6 starts with no symmetry in a cell of 64 atoms: the dopant on its site, with its neighbours moved out or in, with a bond broken in either of two ways, and shaken. r²SCAN then relaxed the lowest few there, each with the symmetry that it nearly had, and the best once more with no symmetry and a bond stretched. The lowest, and up to three others that might be lower at this concentration, were then relaxed in this cell. A form with less symmetry is taken only if it's lower by about 0.03 eV. In r²SCAN, a dopant whose valence differs from the replaced atom's began with a moment, and unless one is given lost it, or was lower without it. A hybrid's own relaxation, which wasn't run, might trap a carrier that this leaves free.", "site": "C site, beside 4 Si", "point_group": "-43m", "keeps_the_site's_symmetry": true, "dopant's_move_ang": 0.0, "bonds_ang": ["Si 2.180", "Si 2.180", "Si 2.180", "Si 2.180"], "moment_bohr_magnetons": 0.93, "the_replaced_atom's_bonds_ang": ["Si 1.887", "Si 1.887", "Si 1.887", "Si 1.887"], "atoms_near_the_dopant_ang": ["Al 0.000 0.000 0.000", "Si -1.259 1.259 1.259", "Si -1.259 -1.259 -1.259", "Si 1.259 1.259 -1.259", "Si 1.259 -1.259 1.259", "C 2.221 2.221 0.011", "C 2.221 0.011 2.221", "C 0.011 -2.221 -2.221", "C 2.221 -0.011 -2.221", "C 2.221 -2.221 -0.011", "C -2.221 -2.221 0.011", "C -0.011 -2.221 2.221", "C -2.221 0.011 -2.221", "C -0.011 2.221 -2.221", "C 0.011 2.221 2.221", "C -2.221 -0.011 2.221", "C -2.221 2.221 -0.011", "Si 1.090 3.272 1.090", "Si -3.272 -1.090 1.090", "Si 1.090 1.090 3.272", "Si -1.090 -1.090 3.272", "Si -3.272 1.090 -1.090", "Si -1.090 3.272 -1.090", "Si 1.090 -1.090 -3.272", "Si 1.090 -3.272 -1.090", "Si 3.272 -1.090 -1.090", "Si 3.272 1.090 1.090", "Si -1.090 -3.272 1.090", "Si -1.090 1.090 -3.272"]}, "lattice_strain": {"method": "r²SCAN in VASP 6.6.1 (our patched build): the doped cell's stress, less the undoped cell's and corrected for the plane waves' cutoff and the forces left on its atoms, over the host's stiffness. This is the strain that would free the cell, to first order, averaged over the dopant's orientations. It includes the free carriers' own effect. The bands below are at the undoped lattice, and the gap's further change is the undoped host's under this strain, in r²SCAN.", "known_error": "Against measured lattices, for 17 dopants in Si, Ge, diamond, GaAs, GaSb and two oxides, the median error in the strain over the dopants' density was 0.25 Å³, or 9%, with every sign right, which passed our check. In those oxides, Nb's in SrTiO₃ was 1% too large, and Sn's in In₂O₃ 37% too small. It has no layered host.", "mean_linear_strain_percent": 1.119, "linear_strain_over_the_dopants'_density_ang3": 6.24, "gap's_further_change_eV": 0.022}, "bands": {"method": "Each method is a self-consistent run in VASP 6.6.1 (our patched build) on the structure above, with a Gaussian smearing of 0.08 eV and no spin–orbit coupling. Our own script unfolds its orbitals by projecting them on the host's Bloch states. A doped cell's band edge is where most of the weight of the host's edge state has gone, so the dopant's own states may lie in the gap beyond it. Where the dopant splits degenerate states, an edge or valley is the mean of those that fold onto one k-point of the cell. Changes are from the same cell with no dopant, and an edge's own shift is against the mean potential at the cores of the host's atoms beyond the dopant's neighbours. A share on an atom is that of the weight within all the atoms' spheres. Carriers count as free where over half of their orbital (or 35%, if that gives a whole number of them) lies on the host's few states nearest the edge, or nearly all on its nearest dozen, and the edge itself holds some. Two filled orbitals that share one such state evenly count as one. The plane waves reach 430 eV, with the PAW files Al_GW, C_GW and Si_GW. Levels are from the doped cell's valence edge, and their ranges are over the k-points that were run. The dopant's own are the states with over a quarter of their weight on it, within the energies that were looked at. For these levels, an edge that isn't well defined is taken as the undoped cell's, aligned by the potential at the cores, or, in a cell with no free carriers or partly filled band, as its lowest empty level, if that is higher.", "known_error": "Which of a dopant's carriers are bound, and its own levels, weren't checked against measurements, and one dopant in a cell can't be a mixture of charge states. Mo on 6.25% of In₂O₃'s In sites has no free electrons here in HSE06, though measured Mo-doped films have 2 to 5×10²⁰ cm⁻³. In our tests on F in ZnO and Al in Si, a cutoff of 620 eV with finer grids moved the meta-GGAs' change of gap, Fermi level and mass by at most 1%. For Al in 54 atoms of Si, a finer k-mesh moved HSE06's by 3%, 1% and under 1%. The array's shape matters. For 147 dopants in two shapes of cell, scaled to one concentration, r²SCAN's change of gap differed by a median of 0.012 eV (28% of it), and for one in ten by over 0.04 eV, or more than its own size.", "HSE06, a screened hybrid": {"k_mesh": "2×2×2, through Γ", "spin": "It was started with a moment, and the array's moments are all parallel. An edge's level is the two spins' mean.", "outcome": "It gives no free carriers to the host's bands. The Fermi level lies in a partly filled band of the dopant's own making.", "moment_bohr_magnetons": {"cell": 1.0, "in_the_dopant's_sphere": 0.15, "in_its_neighbours'": 0.22}, "undoped_gap_eV": 2.224, "conduction_edge": {"shift_eV": 0.049, "weight_kept_percent": 93, "on_the_dopant_percent": 4.4, "minority_spin_over_majority_eV": 0.025}, "valence_edge": {"note": "It isn't well defined, since the dopant spreads its weight over levels that lie well apart.", "split_in_the_majority_spin_between": [{"shift_eV": -0.263, "weight_percent": 76}, {"shift_eV": 1.597, "weight_percent": 17}]}, "valence_band_at_the_level_that_one_hole_for_each_dopant_would_reach": {"slope_over_the_undoped_band's": 0.73, "at_each_pair_of_k_points": [0.67, 0.66, 0.67, 0.85], "with_only_the_seven_nearest_put_down_to_the_array": 0.77, "with_the_array's_own_slowing": 0.55, "weight_kept_percent": 66, "on_the_dopant_percent": 1.3, "mostly_in_its_shell": "p", "on_the_replaced_atom_when_undoped_percent": 2.7}, "impurity_bands_in_the_gap": [{"spin": "majority", "range_at_its_few_k_points_eV": [0.07, 1.6], "on_the_dopant_percent": 24, "on_its_neighbours_percent": 37, "can_hold_electrons": 1}, {"spin": "minority", "range_at_its_few_k_points_eV": [0.62, 2.19], "on_the_dopant_percent": 24, "on_its_neighbours_percent": 38, "can_hold_electrons": 1}, {"spin": "majority", "range_at_its_few_k_points_eV": [0.97, 1.6], "on_the_dopant_percent": 20, "on_its_neighbours_percent": 30, "can_hold_electrons": 2}, {"spin": "minority", "range_at_its_few_k_points_eV": [1.47, 2.19], "on_the_dopant_percent": 20, "on_its_neighbours_percent": 32, "can_hold_electrons": 2}], "energies_looked_at_eV": [-1.2, 5.8], "notes": ["Its k-mesh is too coarse to give a wide band's mean level or filling, and may part one such band into several entries."]}, "r²SCAN, a meta-GGA": {"k_mesh": "6×6×6, through Γ", "spin": "It was started with a moment, and the array's moments are all parallel. An edge's level is the two spins' mean.", "outcome": "It gives no free carriers to the host's bands. The Fermi level lies in a partly filled band of the dopant's own making.", "moment_bohr_magnetons": {"cell": 0.95, "in_the_dopant's_sphere": 0.14, "in_its_neighbours'": 0.2}, "undoped_gap_eV": 1.72, "conduction_edge": {"shift_eV": 0.054, "weight_kept_percent": 93, "on_the_dopant_percent": 4.4, "minority_spin_over_majority_eV": 0.03}, "valence_edge": {"note": "It isn't well defined, since the dopant spreads its weight over levels that lie well apart.", "split_in_the_majority_spin_between": [{"shift_eV": -0.251, "weight_percent": 76}, {"shift_eV": 1.541, "weight_percent": 17}]}, "valence_band_at_the_level_that_one_hole_for_each_dopant_would_reach": {"slope_over_the_undoped_band's": 0.73, "at_each_pair_of_k_points": [0.68, 0.66, 0.68, 0.85], "with_only_the_seven_nearest_put_down_to_the_array": 0.77, "with_the_array's_own_slowing": 0.54, "weight_kept_percent": 66, "on_the_dopant_percent": 1.3, "mostly_in_its_shell": "p", "on_the_replaced_atom_when_undoped_percent": 2.7}, "impurity_bands_in_the_gap": [{"spin": "majority", "mean_eV": 0.53, "range_eV": [0.07, 1.54], "filled_percent": 100, "on_the_dopant_percent": 21, "on_its_neighbours_percent": 35, "can_hold_electrons": 1}, {"spin": "minority", "mean_eV": 0.84, "range_eV": [0.4, 1.85], "filled_percent": 95, "on_the_dopant_percent": 22, "on_its_neighbours_percent": 36, "can_hold_electrons": 1}, {"spin": "majority", "mean_eV": 1.23, "range_eV": [0.92, 1.54], "filled_percent": 99, "on_the_dopant_percent": 20, "on_its_neighbours_percent": 30, "can_hold_electrons": 2}, {"spin": "minority", "mean_eV": 1.52, "range_eV": [1.2, 1.85], "filled_percent": 54, "on_the_dopant_percent": 20, "on_its_neighbours_percent": 31, "can_hold_electrons": 2}], "energies_looked_at_eV": [-1.2, 5.3]}, "TASK, a meta-GGA made for band gaps": {"k_mesh": "6×6×6, through Γ", "spin": "It was started with a moment, and the array's moments are all parallel. An edge's level is the two spins' mean.", "outcome": "It gives no free carriers to the host's bands. The Fermi level lies in a partly filled band of the dopant's own making.", "moment_bohr_magnetons": {"cell": 0.97, "in_the_dopant's_sphere": 0.15, "in_its_neighbours'": 0.2}, "undoped_gap_eV": 1.99, "conduction_edge": {"shift_eV": 0.043, "weight_kept_percent": 92, "on_the_dopant_percent": 4.4, "minority_spin_over_majority_eV": 0.038}, "valence_edge": {"note": "It isn't well defined, since the dopant spreads its weight over levels that lie well apart.", "split_in_the_majority_spin_between": [{"shift_eV": -0.261, "weight_percent": 75}, {"shift_eV": 1.654, "weight_percent": 18}]}, "valence_band_at_the_level_that_one_hole_for_each_dopant_would_reach": {"slope_over_the_undoped_band's": 0.67, "at_each_pair_of_k_points": [0.6, 0.58, 0.59, 0.84], "with_only_the_seven_nearest_put_down_to_the_array": 0.71, "with_the_array's_own_slowing": 0.48, "weight_kept_percent": 63, "on_the_dopant_percent": 1.5, "mostly_in_its_shell": "p", "on_the_replaced_atom_when_undoped_percent": 2.7}, "impurity_bands_in_the_gap": [{"spin": "majority", "mean_eV": 0.59, "range_eV": [0.1, 1.65], "filled_percent": 100, "on_the_dopant_percent": 21, "on_its_neighbours_percent": 34, "can_hold_electrons": 1}, {"spin": "minority", "mean_eV": 0.94, "range_eV": [0.48, 2.01], "filled_percent": 95, "on_the_dopant_percent": 22, "on_its_neighbours_percent": 36, "can_hold_electrons": 1}, {"spin": "majority", "mean_eV": 1.32, "range_eV": [0.99, 1.65], "filled_percent": 99, "on_the_dopant_percent": 20, "on_its_neighbours_percent": 30, "can_hold_electrons": 2}, {"spin": "minority", "mean_eV": 1.65, "range_eV": [1.32, 2.01], "filled_percent": 53, "on_the_dopant_percent": 20, "on_its_neighbours_percent": 31, "can_hold_electrons": 2}], "energies_looked_at_eV": [-1.2, 5.5]}, "LAK, a meta-GGA made for gaps and bonding": {"k_mesh": "6×6×6, through Γ", "spin": "It was started with a moment, and the array's moments are all parallel. An edge's level is the two spins' mean.", "outcome": "It gives no free carriers to the host's bands. The Fermi level lies in a partly filled band of the dopant's own making.", "moment_bohr_magnetons": {"cell": 0.98, "in_the_dopant's_sphere": 0.15, "in_its_neighbours'": 0.21}, "undoped_gap_eV": 2.132, "conduction_edge": {"shift_eV": 0.002, "weight_kept_percent": 93, "on_the_dopant_percent": 4.2, "minority_spin_over_majority_eV": 0.031}, "valence_edge": {"note": "It isn't well defined, since the dopant spreads its weight over levels that lie well apart.", "split_in_the_majority_spin_between": [{"shift_eV": -0.253, "weight_percent": 76}, {"shift_eV": 1.596, "weight_percent": 18}]}, "valence_band_at_the_level_that_one_hole_for_each_dopant_would_reach": {"slope_over_the_undoped_band's": 0.7, "at_each_pair_of_k_points": [0.64, 0.62, 0.64, 0.84], "with_only_the_seven_nearest_put_down_to_the_array": 0.74, "with_the_array's_own_slowing": 0.51, "weight_kept_percent": 65, "on_the_dopant_percent": 1.3, "mostly_in_its_shell": "p", "on_the_replaced_atom_when_undoped_percent": 2.7}, "impurity_bands_in_the_gap": [{"spin": "majority", "mean_eV": 0.6, "range_eV": [0.15, 1.6], "filled_percent": 100, "on_the_dopant_percent": 22, "on_its_neighbours_percent": 35, "can_hold_electrons": 1}, {"spin": "minority", "mean_eV": 0.93, "range_eV": [0.5, 1.94], "filled_percent": 95, "on_the_dopant_percent": 22, "on_its_neighbours_percent": 36, "can_hold_electrons": 1}, {"spin": "majority", "mean_eV": 1.29, "range_eV": [0.99, 1.6], "filled_percent": 100, "on_the_dopant_percent": 21, "on_its_neighbours_percent": 30, "can_hold_electrons": 2}, {"spin": "minority", "mean_eV": 1.62, "range_eV": [1.31, 1.94], "filled_percent": 53, "on_the_dopant_percent": 21, "on_its_neighbours_percent": 31, "can_hold_electrons": 2}], "energies_looked_at_eV": [-1.2, 5.6]}, "agreement": "The methods agree on the number of free carriers."}, "run_times": ["PBEsol relaxation of a doped cell in VASP, 6 runs (64 atoms): 155 to 382 s each on 8 vCPUs (AMD EPYC, Intel Xeon).", "r²SCAN relaxation of a doped cell in VASP, 2 runs (54 to 64 atoms): 570 to 971 s each on 16 vCPUs (AMD EPYC).", "r²SCAN relaxation of a doped cell in VASP, 2 runs (64 atoms): 845 to 2,382 s each on 32 vCPUs (AMD EPYC).", "r²SCAN stress of the doped cell in VASP (54 atoms): 1,181 s on 16 vCPUs (AMD EPYC).", "r²SCAN stress of the undoped cell in VASP (54 atoms): 946 s on 16 vCPUs (AMD EPYC).", "r²SCAN bands of the doped cell in VASP (54 atoms): 364 s on 32 vCPUs (Intel Xeon).", "r²SCAN bands of the undoped cell in VASP (54 atoms): 310 s on 32 vCPUs (AMD EPYC).", "TASK bands of the doped cell in VASP (54 atoms): 733 s on 32 vCPUs (AMD EPYC).", "TASK bands of the undoped cell in VASP (54 atoms): 314 s on 32 vCPUs (AMD EPYC).", "LAK bands of the doped cell in VASP (54 atoms): 496 s on 32 vCPUs (AMD EPYC).", "LAK bands of the undoped cell in VASP (54 atoms): 328 s on 32 vCPUs (AMD EPYC).", "HSE06 bands of the doped cell in VASP (54 atoms): 1,830 s on 32 vCPUs (Intel Xeon).", "HSE06 bands of the undoped cell in VASP (54 atoms): 1,647 s on 32 vCPUs (AMD EPYC)."]}